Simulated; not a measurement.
{"material": "Cd(0001) on BN(0001) (layered boron nitride structure)", "family": "metal films on covalent crystals", "design": {"metal": "Cd(0001)", "substrate": "hBN(0001)"}, "interface": "Cd(0001) on BN(0001) (layered boron nitride structure)", "metal_structure": "hcp", "model": "A clean film on a clean face, at 0 K. It is strained to a common cell with at least six of its atoms to a layer, and never to a smaller one or a multiple of that, even where the two lattices match, so it usually meets the face at many different sites. The work of adhesion is the work to part them, or twice the metal's surface energy if that is less. The contact angle follows from it by the Young–Dupré equation.", "method": "r²SCAN+rVV10 with PAW at 450 eV, in the DFT code. The learned potential PET-MAD searched for the face's reconstruction and the film's placing, and DFT relaxed the lowest that it found, with the ceramic's lower half held and the film's outer layers rigid. There is no dipole correction. Each material's crystal and surface energy, and an insulator's band edges, were calculated once beforehand, and aren't among this design's timed runs.", "check_against_measurements": {"summary": "This method failed its check. The work of adhesion was compared with published wetting, mostly read at second hand. Nearly all is of liquid drops, whose works were divided by 0.78, the median ratio of the liquids' measured tensions to the calculated surface energies. On 27 pairs, changes were 0.65 J/m² off, where 0.45 was allowed and predicting none gives 0.61, and the values were 0.7 J/m² too high on average, perhaps because the measured faces were oxidised. Changes of metal on one crystal were 0.44 off, against 0.70, and changes of crystal 0.92, against 0.36. The angle was not scored, and the height and the barrier are unchecked. Only six of the listed crystals were compared, and no film of Sb, Bi or a compound.", "properties": {}}, "work_of_adhesion_J_per_m2": 0.37, "work_to_part_J_per_m2": 0.37, "work_to_part_before_sides_relax_J_per_m2": 0.37, "work_to_part_by_PET_MAD_J_per_m2": 0.06, "given_back_as_sides_relax_J_per_m2": {"film": 0.0, "ceramic": 0.0}, "contact_angle_degrees": 101, "metal_surface_energy_J_per_m2": 0.46, "ceramic_surface_energy_mean_of_both_faces_J_per_m2": 0.2, "first_layer_above_highest_ceramic_atom_angstrom": 3.63, "first_layer_to_nearest_ceramic_atom": {"Cd–B": {"least_angstrom": 3.69, "mean_angstrom": 3.77, "film_atoms": 9, "film_atoms_near_the_least": 9, "near_means_within_angstrom": 0.35}, "Cd–N": {"least_angstrom": 3.65, "mean_angstrom": 3.76, "film_atoms": 9, "film_atoms_near_the_least": 9, "near_means_within_angstrom": 0.35}}, "in_the_top_angstrom_of_a_cell_of_the_bare_face": "1 N and 1 B", "area_angstrom2": 70.4, "film_principal_strains": [0.0123, 0.0123], "angle_as_laid_between_film_shortest_in_plane_bond_and_face_shortest_repeat_degrees": 13.9, "k_mesh": [3, 3, 1], "electron_barrier_with_HSE06_edges_eV": 2.6, "ceramic_HSE06_gap_on_its_mesh_eV": 5.73, "barrier_range_over_the_middle_atoms_eV": 0.05, "barrier_definition": "The bulk's HSE06 conduction edge, lined up on the electrostatic potential at the slab's middle atoms, less the slab's r²SCAN+rVV10 Fermi level. The range is the span of those atoms' line-ups. That span is between single sites of a thin, relaxed slab, and isn't the mean's error. In 173 test designs the innermost atoms alone moved the mean by at most about 0.25 eV.", "bulk_HSE06_and_r2SCAN_edges_seconds_on_16_CPUs": 17, "structure_relaxed_by_PET_MAD": {"cell_angstrom": [[-6.251, -6.497, 0.0], [2.501, -8.662, 0.0], [0.0, 0.0, 33.428]], "elements": ["B", "B", "B", "B", "B", "B", "B", "B", "B", "B", "B", "B", "B", "N", "N", "N", "N", "N", "N", "N", "N", "N", "N", "N", "N", "N", "B", "B", "B", "B", "B", "B", "B", "B", "B", "B", "B", "B", "B", "N", "N", "N", "N", "N", "N", "N", "N", "N", "N", "N", "N", "N", "B", "B", "B", "B", "B", "B", "B", "B", "B", "B", "B", "B", "B", "N", "N", "N", "N", "N", "N", "N", "N", "N", "N", "N", "N", "N", "B", "B", "B", "B", "B", "B", "B", "B", "B", "B", "B", "B", "B", "N", "N", "N", "N", "N", "N", "N", "N", "N", "N", "N", "N", "N", "Cd", "Cd", "Cd", "Cd", "Cd", "Cd", "Cd", "Cd", "Cd", "Cd", "Cd", "Cd", "Cd", "Cd", "Cd", "Cd", "Cd", "Cd", "Cd", "Cd", "Cd", "Cd", "Cd", "Cd", "Cd", "Cd", "Cd", "Cd", "Cd", "Cd", "Cd", "Cd", "Cd", "Cd", "Cd", "Cd"], "positions_angstrom": [[-1.24, -12.267, 5.502], [-2.49, -10.101, 5.502], [-3.741, -7.936, 5.502], [0.01, -10.101, 5.502], [-1.24, -7.936, 5.502], [-2.49, -5.77, 5.502], [1.26, -7.936, 5.502], [0.01, -5.77, 5.502], [-1.24, -3.605, 5.502], [-3.741, -12.267, 5.502], [-4.991, -10.101, 5.502], [0.01, -1.439, 5.502], [-4.991, -5.77, 5.502], [-2.49, -11.545, 5.5], [-3.74, -9.38, 5.5], [-4.991, -7.214, 5.5], [-1.24, -9.38, 5.5], [-2.49, -7.214, 5.5], [-3.74, -5.048, 5.5], [0.01, -7.214, 5.5], [-1.24, -5.048, 5.5], [-2.49, -2.883, 5.5], [1.26, -5.048, 5.5], [0.01, -2.883, 5.5], [1.26, -9.38, 5.5], [-3.74, -13.711, 5.5], [-2.5, -11.549, 8.813], [-3.751, -9.384, 8.813], [-5.001, -7.218, 8.813], [-1.25, -9.384, 8.813], [-2.5, -7.218, 8.813], [-3.751, -5.053, 8.813], [0.0, -7.218, 8.813], [-1.25, -5.053, 8.813], [-2.5, -2.887, 8.813], [1.25, -5.053, 8.813], [0.0, -2.887, 8.813], [1.25, -9.384, 8.813], [-3.751, -13.715, 8.813], [-1.25, -12.271, 8.813], [-2.5, -10.106, 8.813], [-3.751, -7.94, 8.813], [0.0, -10.106, 8.813], [-1.25, -7.94, 8.813], [-2.5, -5.775, 8.813], [1.25, -7.94, 8.813], [0.0, -5.775, 8.813], [-1.25, -3.609, 8.813], [-3.751, -12.271, 8.813], [-5.001, -10.106, 8.813], [0.0, -1.444, 8.813], [-5.001, -5.775, 8.813], [-1.264, -12.268, 12.355], [-2.514, -10.103, 12.356], [-3.764, -7.937, 12.358], [-0.014, -10.103, 12.356], [-1.264, -7.937, 12.356], [-2.514, -5.772, 12.356], [1.237, -7.937, 12.357], [-0.014, -5.772, 12.356], [-1.264, -3.606, 12.355], [-3.764, -12.268, 12.356], [-5.015, -10.103, 12.357], [-0.014, -1.441, 12.358], [-5.015, -5.772, 12.357], [-2.515, -11.546, 12.356], [-3.765, -9.381, 12.359], [-5.015, -7.215, 12.357], [-1.264, -9.381, 12.358], [-2.514, -7.216, 12.358], [-3.765, -5.05, 12.356], [-0.014, -7.216, 12.357], [-1.264, -5.05, 12.357], [-2.515, -2.884, 12.356], [1.236, -5.05, 12.357], [-0.014, -2.884, 12.358], [1.236, -9.381, 12.356], [-3.765, -13.712, 12.355], [-2.504, -11.544, 15.868], [-3.753, -9.38, 15.865], [-5.003, -7.214, 15.862], [-1.253, -9.38, 15.871], [-2.504, -7.215, 15.872], [-3.754, -5.049, 15.879], [-0.003, -7.215, 15.862], [-1.253, -5.05, 15.892], [-2.503, -2.883, 15.895], [1.248, -5.049, 15.864], [-0.002, -2.883, 15.883], [1.248, -9.379, 15.864], [-3.754, -13.71, 15.852], [-1.253, -12.266, 15.885], [-2.503, -10.101, 15.865], [-3.753, -7.936, 15.862], [-0.002, -10.101, 15.876], [-1.253, -7.936, 15.866], [-2.504, -5.77, 15.884], [1.248, -7.936, 15.846], [-0.003, -5.771, 15.869], [-1.252, -3.605, 15.904], [-3.754, -12.266, 15.852], [-5.003, -10.102, 15.866], [-0.001, -1.439, 15.866], [-5.004, -5.77, 15.856], [-2.305, -8.811, 19.514], [-3.124, -5.932, 19.544], [-1.47, -11.71, 19.539], [-0.21, -6.636, 19.532], [-1.058, -3.752, 19.548], [0.599, -9.535, 19.533], [-4.384, -10.974, 19.519], [-5.23, -8.089, 19.531], [-3.547, -13.873, 19.549], [-1.039, -10.021, 22.377], [-1.871, -7.136, 22.377], [-2.705, -4.247, 22.385], [1.045, -7.857, 22.377], [0.214, -4.969, 22.377], [-0.62, -2.081, 22.38], [-3.122, -12.186, 22.376], [-3.954, -9.3, 22.374], [-4.788, -6.413, 22.381], [-2.293, -8.819, 25.143], [-3.126, -5.932, 25.143], [-1.459, -11.706, 25.143], [-0.209, -6.654, 25.143], [-1.043, -3.766, 25.143], [0.624, -9.541, 25.143], [-4.377, -10.984, 25.143], [-5.21, -8.097, 25.143], [-3.543, -13.872, 25.143], [-1.043, -10.022, 27.928], [-1.876, -7.135, 27.928], [-2.71, -4.247, 27.928], [1.041, -7.856, 27.928], [0.208, -4.969, 27.928], [-0.626, -2.082, 27.928], [-3.126, -12.188, 27.928], [-3.96, -9.3, 27.928], [-4.793, -6.413, 27.928]]}, "structure_relaxed_by_DFT": {"cell_angstrom": [[-6.251, -6.497, 0.0], [2.501, -8.662, 0.0], [0.0, 0.0, 33.428]], "elements": ["B", "B", "B", "B", "B", "B", "B", "B", "B", "B", "B", "B", "B", "N", "N", "N", "N", "N", "N", "N", "N", "N", "N", "N", "N", "N", "B", "B", "B", "B", "B", "B", "B", "B", "B", "B", "B", "B", "B", "N", "N", "N", "N", "N", "N", "N", "N", "N", "N", "N", "N", "N", "B", "B", "B", "B", "B", "B", "B", "B", "B", "B", "B", "B", "B", "N", "N", "N", "N", "N", "N", "N", "N", "N", "N", "N", "N", "N", "B", "B", "B", "B", "B", "B", "B", "B", "B", "B", "B", "B", "B", "N", "N", "N", "N", "N", "N", "N", "N", "N", "N", "N", "N", "N", "Cd", "Cd", "Cd", "Cd", "Cd", "Cd", "Cd", "Cd", "Cd", "Cd", "Cd", "Cd", "Cd", "Cd", "Cd", "Cd", "Cd", "Cd", "Cd", "Cd", "Cd", "Cd", "Cd", "Cd", "Cd", "Cd", "Cd", "Cd", "Cd", "Cd", "Cd", "Cd", "Cd", "Cd", "Cd", "Cd"], "positions_angstrom": [[-1.24, -12.267, 5.502], [-2.49, -10.101, 5.502], [-3.741, -7.936, 5.502], [0.01, -10.101, 5.502], [-1.24, -7.936, 5.502], [-2.49, -5.77, 5.502], [1.26, -7.936, 5.502], [0.01, -5.77, 5.502], [-1.24, -3.605, 5.502], [-3.741, -12.267, 5.502], [-4.991, -10.101, 5.502], [0.01, -1.439, 5.502], [-4.991, -5.77, 5.502], [-2.49, -11.545, 5.5], [-3.74, -9.38, 5.5], [-4.991, -7.214, 5.5], [-1.24, -9.38, 5.5], [-2.49, -7.214, 5.5], [-3.74, -5.048, 5.5], [0.01, -7.214, 5.5], [-1.24, -5.048, 5.5], [-2.49, -2.883, 5.5], [1.26, -5.048, 5.5], [0.01, -2.883, 5.5], [1.26, -9.38, 5.5], [-3.74, -13.711, 5.5], [-2.5, -11.549, 8.813], [-3.751, -9.384, 8.813], [-5.001, -7.218, 8.813], [-1.25, -9.384, 8.813], [-2.5, -7.218, 8.813], [-3.751, -5.053, 8.813], [0.0, -7.218, 8.813], [-1.25, -5.053, 8.813], [-2.5, -2.887, 8.813], [1.25, -5.053, 8.813], [0.0, -2.887, 8.813], [1.25, -9.384, 8.813], [-3.751, -13.715, 8.813], [-1.25, -12.271, 8.813], [-2.5, -10.106, 8.813], [-3.751, -7.94, 8.813], [0.0, -10.106, 8.813], [-1.25, -7.94, 8.813], [-2.5, -5.775, 8.813], [1.25, -7.94, 8.813], [0.0, -5.775, 8.813], [-1.25, -3.609, 8.813], [-3.751, -12.271, 8.813], [-5.001, -10.106, 8.813], [0.0, -1.444, 8.813], [-5.001, -5.775, 8.813], [-1.254, -12.268, 12.144], [-2.504, -10.103, 12.144], [-3.754, -7.937, 12.144], [-0.003, -10.103, 12.144], [-1.254, -7.937, 12.144], [-2.504, -5.772, 12.144], [1.247, -7.937, 12.144], [-0.003, -5.772, 12.144], [-1.254, -3.606, 12.144], [-3.754, -12.268, 12.144], [-5.004, -10.103, 12.144], [-0.003, -1.441, 12.145], [-5.004, -5.772, 12.144], [-2.504, -11.547, 12.144], [-3.754, -9.381, 12.145], [-5.004, -7.216, 12.145], [-1.254, -9.381, 12.145], [-2.504, -7.216, 12.145], [-3.754, -5.05, 12.145], [-0.003, -7.216, 12.144], [-1.254, -5.05, 12.145], [-2.504, -2.884, 12.145], [1.247, -5.05, 12.144], [-0.003, -2.884, 12.145], [1.247, -9.381, 12.145], [-3.754, -13.712, 12.144], [-2.51, -11.544, 15.488], [-3.759, -9.379, 15.484], [-5.009, -7.214, 15.482], [-1.259, -9.38, 15.487], [-2.509, -7.215, 15.489], [-3.76, -5.048, 15.496], [-0.008, -7.215, 15.481], [-1.259, -5.049, 15.5], [-2.509, -2.883, 15.503], [1.242, -5.049, 15.484], [-0.008, -2.883, 15.492], [1.243, -9.379, 15.482], [-3.76, -13.71, 15.476], [-1.259, -12.266, 15.501], [-2.509, -10.101, 15.484], [-3.759, -7.936, 15.482], [-0.008, -10.101, 15.492], [-1.259, -7.936, 15.483], [-2.51, -5.77, 15.499], [1.242, -7.936, 15.471], [-0.009, -5.771, 15.487], [-1.258, -3.605, 15.504], [-3.76, -12.266, 15.477], [-5.009, -10.102, 15.484], [-0.008, -1.44, 15.483], [-5.01, -5.77, 15.48], [-2.297, -8.815, 19.131], [-3.125, -5.93, 19.147], [-1.467, -11.708, 19.127], [-0.21, -6.644, 19.121], [-1.05, -3.757, 19.14], [0.613, -9.536, 19.156], [-4.381, -10.979, 19.129], [-5.218, -8.092, 19.126], [-3.546, -13.872, 19.158], [-1.041, -10.023, 21.975], [-1.872, -7.135, 21.972], [-2.707, -4.247, 21.975], [1.043, -7.856, 21.978], [0.211, -4.97, 21.97], [-0.621, -2.083, 21.975], [-3.123, -12.186, 21.974], [-3.957, -9.3, 21.97], [-4.79, -6.414, 21.977], [-2.291, -8.819, 24.743], [-3.124, -5.932, 24.743], [-1.457, -11.706, 24.743], [-0.207, -6.654, 24.743], [-1.04, -3.766, 24.743], [0.627, -9.541, 24.743], [-4.374, -10.985, 24.743], [-5.208, -8.097, 24.743], [-3.541, -13.872, 24.743], [-1.04, -10.022, 27.529], [-1.874, -7.135, 27.529], [-2.708, -4.247, 27.529], [1.043, -7.857, 27.529], [0.21, -4.969, 27.529], [-0.624, -2.082, 27.529], [-3.124, -12.188, 27.529], [-3.958, -9.3, 27.529], [-4.791, -6.413, 27.529]]}, "run_times": ["search of a film's placings with PET-MAD (140 atoms): 105 s on 16 vCPUs (AMD EPYC).", "r²SCAN+rVV10 relaxation of a slab, 5 runs (36 to 140 atoms): 34 to 447 s each on 16 vCPUs (AMD EPYC, Intel Xeon).", "r²SCAN+rVV10 levels of a slab (140 atoms): 103 s on 16 vCPUs (Intel Xeon)."]}